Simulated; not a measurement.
{"formula": "Sc2Ni3Ge", "space_group": "R-3m", "property": "plasma frequency and Fermi velocity", "method": {"name": "r²SCAN", "program": "The DFT code and BoltzTraP2 26.3.1", "known_error": "In our tests on 28 metals, its plasma frequencies missed the measured ones by 13% in the median and were mostly too high, most of all in the magnets Fe and FeSn, at 1.7 and 2.6 times the measured."}, "notes": ["BoltzTraP2 interpolated the bands from 670 irreducible k-points. The sums over the Fermi surface are at 300 K, without spin–orbit coupling. The plasma frequency is Drude's, unscreened. All electrons are taken to have one mean free path λ, which isn't calculated. Correlations that make electrons heavier are left out."], "structure": {"cell": {"a": 4.979, "c": 11.789}, "sites": [["Sc", "6c", 0, 0, 0.3765], ["Ni", "9d", 0.5, 0, 0.5], ["Ge", "3a", 0, 0, 0]], "relaxed_in": "r²SCAN", "starting_structure": "a calculated one from the Alexandria database"}, "values": {"plasma_frequency_eV": 4.39, "rms_fermi_velocity_1e5_m_per_s": 4.53, "resistivity_times_mean_free_path_1e-16_ohm_m2": 12.1, "lowest_plasma_frequency_eV": 3.6, "highest_plasma_frequency_eV": 5.65, "resistivity_times_mean_free_path_along_best_axis_1e-16_ohm_m2": 8.04, "resistivity_times_mean_free_path_along_worst_axis_1e-16_ohm_m2": 16.3}, "ground_state": {"method": "r²SCAN", "program": "dft", "energy_above_hull_meV_per_atom": 41, "magnetic_order": "none"}, "notes_on_the_results": {"notes": ["The plasma frequency is 3.60 eV in the ab plane and 5.65 along c, with a root mean square of 4.39. On their own k-mesh, these sums have 0.51 states per eV and atom at the Fermi level.", "The resistivity times λ is 16.3 × 10⁻¹⁶ Ω m² in the ab plane and 8.04 along c, with a harmonic mean of 12.1.", "The remaining notes are on the crystal's structure and ground state.", "Another structure of this formula, one from Alexandria in space group P6_3/mmc, lies 33 meV per atom below the crystal."]}, "run_times": {"this_property": ["r²SCAN single point with band energies, 4 runs (6 atoms, 8×8×8 k-mesh): from 23 s (bands at 111 k-points) to 30 s (bands at 264 k-points) on 4 vCPUs (Intel Xeon), summing to 1.8 min.", "r²SCAN single point with band energies (6 atoms, 8×8×8 k-mesh, bands at 670 k-points): 8 s on 16 vCPUs (AMD EPYC).", "BoltzTraP2, band interpolation and Boltzmann transport, 3 runs (6 atoms, 7 bands): from 5 s (111 irreducible k-points) to 5 s (670 irreducible k-points) on 4 vCPUs (AMD EPYC), summing to 15 s.", "Together these used 10 vCPU-minutes."]}}